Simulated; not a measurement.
{"material": "amorphous Ge₄₉Se₄₀Te₁₁", "nominal_atomic_percent": {"Ge": 49.0, "Se": 40.0, "Te": 11.0}, "how_its_cells_were_made": "A learned potential (a NEP) cooled 6 melts of about 100 atoms (starting temperature 1200 K) at 0.7 K/ps, under 0.3 GPa, and another, PET-MAD, annealed them. VASP, in r²SCAN+rVV10 without spin, then relaxed each glass's atoms and volume at 0 K. The melts were cooled under a load, which was chosen to bring six trial glasses near their measured densities. So fast a quench leaves more disorder than a real glass has, and the composition may really crystallise or unmix.", "cells": 6, "density": {"method": "The volume that VASP's r²SCAN+rVV10 gave after the learned potential's quench.", "known_error": "It was about 4% under the measured density in 32 chalcogenide glasses and films.", "g_per_cm3": 4.95}, "thermal_conductivity": {"method": "Calculated by the harmonic theory of Allen and Feldman, in r²SCAN+rVV10 without spin, by our plane-wave PAW DFT code. That relaxed each cell's atoms again at its volume, to 0.003 eV/Å, and found its force constants by perturbation theory, at 300 eV and Γ. They were interpolated to 4×4×4 wavevectors, with the long-ranged forces of the Born charges. Those forces are left out in cells 2 and 3, where the filled and empty levels at that k-point, which may be a defect's, lie within 0.5 eV, and the levels there are smeared by 0.05 eV. A mode's diffusivity sums its couplings to the others by the heat flux, and we gave that sum's delta function a Gaussian's standard deviation of 0.39 to 0.4 meV, which is four spacings of the lower half of the modes. The modes have Bose–Einstein statistics, and the structure is frozen at every temperature. Anharmonicity, the long free paths of sound waves, any electrons' heat and a film's interfaces are left out.", "known_error": "It usually reads low, and it failed its check on changes. For about 35 chalcogenide glasses and films at room temperature, it gave a median of about 0.75 of the measured value, and 0.6 to 1.15 for eight in ten. Most bulk selenides read about 0.7, as did Ge₂Sb₂Te₅, the best-measured film, while one laboratory's films and two Te-rich glasses mostly read high. It followed the changes among bulk Ge–Ga–Se glasses, but among like tellurides it did worse than assuming none. Other temperatures are unchecked, and many such glasses soften or crystallise below 600 K.", "numerical_tests": "In tests on about ten chalcogenide cells, another k-point moved the value at 300 K by up to 4%, and the recommended 500 eV by about 1% at most. Leaving out the Born charges' forces lowered it by 2 to 6%. VASP's force constants, with our own sum, gave 7% more in one cell. Twice the atoms moved GeSe₂'s by −1 ± 3%.", "at_300_k_w_per_m_k": 0.193, "its_standard_error_over_the_cells": 0.003, "by_cell_at_300_k_w_per_m_k": {"1": 0.184, "2": 0.184, "3": 0.203, "4": 0.199, "5": 0.194, "6": 0.195}, "thermal_diffusivity_at_300_k_mm2_per_s": 0.133, "by_temperature_w_per_m_k": {"100 K": 0.172, "150 K": 0.184, "200 K": 0.189, "250 K": 0.192, "300 K": 0.193, "400 K": 0.195, "500 K": 0.195, "600 K": 0.196}}, "minimum_thermal_conductivity": {"method": "Cahill and Pohl's formula, for comparison, with the speeds of sound from Voigt's averages of VASP's r²SCAN+rVV10 elastic constants. For those a learned potential proposed how the ions follow a strain.", "known_error": "It reads high. For about 35 chalcogenides, the value at 300 K was a median 1.3 times the measured one, and 1.1 to 2.1 for eight in ten. Such cells' Young's moduli average about 14% under the measured ones, so the speeds are probably a little low.", "longitudinal_and_transverse_speeds_km_per_s": [2.76, 1.53], "at_300_k_w_per_m_k": 0.35, "at_high_temperature_w_per_m_k": 0.36}, "thermodynamics": {"method": "Our harmonic sums over the same r²SCAN+rVV10 modes of our DFT code, at constant volume.", "known_error": "They weren't checked against measurements. They leave out anharmonicity, expansion, the glass transition and the configurational entropy.", "heat_capacity_j_per_g_k": {"100 K": 0.221, "150 K": 0.261, "200 K": 0.279, "250 K": 0.288, "300 K": 0.294, "400 K": 0.299, "500 K": 0.302, "600 K": 0.304}, "vibrational_entropy_at_300_k_j_per_k_and_mole_of_atoms": 41.4, "zero_point_energy_mev_per_atom": 25.1}, "vibrations": {"method": "Our sums over the same harmonic r²SCAN+rVV10 modes and Allen–Feldman diffusivities of our DFT code, with the cells pooled. A participation ratio is 1 where all atoms share a mode's energy equally.", "known_error": "They weren't checked against measurements. In four cells of various glasses, VASP's wavenumbers agreed within about 5 cm⁻¹ (root mean square). So small a cell describes the lowest band poorly, and overstates a localised mode's participation ratio.", "columns": ["per cent of the modes", "their mean diffusivity in mm²/s", "per cent of the conductivity at 300 K", "their mean participation ratio at Γ", "per cent of the infrared intensity at Γ, by the Born charges of cells 1, 4, 5 and 6"], "by_wavenumber_per_cm": {"0 to 20": [1.4, 0.665, 7.4, 0.34, 0.1], "20 to 40": [7.2, 0.343, 19.3, 0.44, 1.7], "40 to 60": [10.7, 0.246, 20.6, 0.47, 3.4], "60 to 80": [12.0, 0.189, 17.7, 0.49, 4.5], "80 to 100": [10.9, 0.143, 12.1, 0.47, 6.5], "100 to 120": [8.2, 0.108, 6.9, 0.4, 7.2], "120 to 140": [5.6, 0.075, 3.2, 0.28, 8.9], "140 to 160": [5.7, 0.064, 2.7, 0.23, 10.9], "160 to 180": [6.8, 0.057, 2.9, 0.23, 11.4], "180 to 200": [7.1, 0.047, 2.5, 0.23, 10.5], "200 to 220": [6.7, 0.042, 2.0, 0.2, 12.2], "220 to 240": [5.7, 0.031, 1.3, 0.16, 8.3], "240 to 260": [5.3, 0.024, 0.9, 0.13, 6.5], "260 to 280": [4.0, 0.014, 0.4, 0.09, 4.0], "280 to 300": [2.4, 0.006, 0.1, 0.05, 3.3], "300 to 320": [0.3, 0.004, 0.0, 0.05, 0.4]}}, "dielectric_response": {"method": "Perturbation theory in r²SCAN+rVV10 by our DFT code, on one shifted k-point, with the ions' part from the harmonic modes at Γ. One soft mode can dominate that part in a cell, so these are medians over cells 1, 4, 5 and 6.", "known_error": "These weren't checked against measurements, and defect levels in a quenched cell's gap can inflate them. In 99 chalcogenide cells the electronic constant was a median 6% above that of a method in VASP, and the static one 9%. In cells 1, 4, 5 and 6, the program warned that the k-points may be too few for this response.", "electronic_dielectric_constant": 13.5, "static_dielectric_constant": 25.2, "mean_born_charges_e": {"Ge": 2.17, "Se": -2.14, "Te": -1.87}}, "run_times": ["r²SCAN+rVV10 relaxation, perturbation theory with a field and Allen–Feldman sums in our DFT code, 4 runs (100 atoms): 912 to 1,026 s each on 16 vCPUs (AMD EPYC).", "r²SCAN+rVV10 relaxation, perturbation theory and Allen–Feldman sums in our DFT code, 2 runs (100 atoms): 695 to 914 s each on 16 vCPUs (AMD EPYC)."]}